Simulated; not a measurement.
{"formula": "FeClF6", "space_group": "P2_1", "property": "band gap", "method": {"name": "HSE06, without phonons or spin–orbit coupling", "program": "dft", "known_error": "In our tests on 44 magnetic insulators of 3d metals, HSE06 missed the measured gap, mostly an edge of absorption, by 0.7 eV on average, and was usually too wide."}, "notes": ["HSE06's band edges were sought on its k-mesh, at points where the ground state's bands lie at or near their edges, and where its own levels pointed to a narrower gap. So a place that symmetry doesn't fix is usually taken from those bands, and is only rough.", "Excitations within a partly filled d shell can absorb light far below this gap.", "Coordinates of k are in the reciprocal axes of the conventional cell.", "The remaining notes are on the crystal's structure and ground state.", "r²SCAN+U+rVV10 can choose the wrong magnetic order, or give one to a crystal that really has none."], "caution": "The crystal's structure or ground state is in some doubt; see the notes after the results.", "structure": {"cell": {"a": 4.764, "b": 4.624, "c": 10.783, "beta": 106.25}, "sites": [["Fe", "2a", 0.208, 0, 0.4314], ["Cl", "2a", -0.0628, 0.4432, 0.1747], ["F", "2a", -0.0601, 0.7844, 0.2964], ["F", "2a", -0.0745, 0.1753, 0.0727], ["F", "2a", 0.1022, 0.7638, 0.56], ["F", "2a", 0.3466, 0.101, 0.9251], ["F", "2a", 0.2861, 0.2368, 0.2961], ["F", "2a", 0.475, 0.2375, 0.5607]], "relaxed_in": "r²SCAN+U+rVV10 (U = 2.5 eV on Fe)", "starting_structure": "a guess, made by putting other elements into another crystal's structure, and relaxing or resizing it with learned potentials"}, "values": {"band_gap_eV": 5.05, "gap_type": "indirect, but nearly direct", "valence_top_at": "zone-boundary point k = (0.5, 0, −0.5)", "conduction_bottom_at": "near k = (0.33, 0.33, −0.14)", "least_direct_gap_eV": 5.08, "least_direct_gap_at": "near k = (0.33, 0.33, −0.14)", "sizes_of_the_largest_moments_within_atomic_spheres_μB": {"Fe": 4.1}}, "ground_state": {"method": "r²SCAN+U+rVV10", "program": "dft", "energy_above_hull_meV_per_atom": 30, "band_gap_eV": 3.56, "magnetic_order": "antiferromagnetic"}, "notes_on_the_results": {"notes": ["The remaining notes are on the crystal's structure and ground state.", "The crystal's relaxation moved far from the starting structure."]}, "run_times": {"this_property": ["HSE06 single point with band energies (16 atoms, 24 k-points, bands at 5 k-points, spin-polarised): 49 s on 16 vCPUs (Intel Xeon)."]}}